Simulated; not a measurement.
{"title": "Diffusion of V through IrAl, by Al vacancies", "series": ["Guests in IrAl, on the Al site", "V in intermetallic compounds, on a host atom's site"], "method": "Plane-wave PAW DFT in our DFT code, in a neutral periodic cell of the ideal crystal, of fixed size, at 0 K, with no zero-point energy or spin–orbit coupling. The learned potential PET-OMat-S 1.0 proposed starting structures, and gives none of the values. r²SCAN relaxed them with quicker settings: a 2×2×2 k-mesh, a smearing of 0.2 eV, coarser grids, larger cores for a host's late metals, and plane waves that fade out around 390 eV. r²SCAN's energies are single points at those structures, on a 5×5×5 mesh (interpolated from a coarser one) with that cutoff at 570 eV and a search for lower electronic and magnetic states, and are extrapolated from a smearing of 0.1 eV to none. PBEsol, RPBE and optB86b-vdW gave single points on the coarse mesh, with spin only where r²SCAN has moments and with those structures stretched to each one's own lattice, and take r²SCAN's correction for the mesh.", "search": "The potential found 12 forms and tried 58 paths between them. r²SCAN then made 12 relaxations, screened the saddles that could matter by single points, and made 4 climbing-image elastic bands, from bent starts. No saddle's vibrations were calculated. The search allows one vacancy, within 5.4 Å of the guest, and at most one host atom on a wrong site, so it leaves out clusters of vacancies. This is diffusion through the perfect lattice, while in a real film grain boundaries are often much faster.", "definitions": "The migration barrier is the highest saddle of the lowest path found on which the guest can travel without end, over the defect's lowest form. The pair has to travel as a whole, so the vacancy must also get round the guest, or leave it and come back. A binding energy is positive where the two attract. The activation energies are the highest saddle over the lone guest on its site, with and without the cost of making the vacancy, and hold at low temperature while few guests are paired. But where a vacancy costs less than the binding energy, most guests on these sites are paired in equilibrium, so the one with equilibrium vacancies counts from the pair, and equals the migration barrier. Clusters aren't allowed for. A guest that prefers another sort of site has to pay that difference too. A removed host atom joins its own pure element (face-centred cubic Ir; face-centred cubic Al), so energies for different sites aren't for one equilibrium. A relaxation volume is by how much the defect would swell a free crystal, and directions are on the conventional cell's three axes.", "known_errors": "Against measurements, the main method's activation energies with equilibrium vacancies, taken at a pure element's chemical potential or midway between the two and not at these records' narrower limits, were 51% off on average (2.25 eV, and at worst 101% too high, for Mo in MoSi₂) for 10 cases in TiC, ZrC, NbC, NiAl, MoSi₂, TiSi₂, CoSi₂ and TiN, and 9 were too high. That misses our mark for the values. The other functionals erred alike. The cell's size and the search's limits explain a part. The rest, which wasn't tested, is probably that real samples are off stoichiometry, and diffuse by clusters of defects or along boundaries. So diffusion in a real film may be many decades faster. The barrier wasn't checked apart from the other terms. In tests, a final mesh 1.6 times as dense moved 9 barriers by 0.01 eV on average (0.4% of their size, and 0.03 eV at most), and 21 vacancies' formation energies by 0.03 eV on average (1.4% of their size, and 0.13 eV at most). Cells of twice the size moved 14 barriers by 0.09 eV on average (3.0% of their size, and 0.39 eV at most), and 12 vacancies' formation energies by 0.07 eV on average (2.3% of their size, and 0.29 eV at most). VASP in our DFT code's place moved 7 barriers by 0.01 eV on average (0.3% of their size, and 0.02 eV at most), and 4 vacancies' formation energies by 0.01 eV on average (0.3% of their size, and 0.02 eV at most). The search can miss a lower path or form. Of 53 routes that a test searched again, twice as hard and with other potentials, 4 ended with a saddle or a resting form over 0.1 eV lower, and 2 with one that much higher, by up to 23% of the barrier. Binding energies are less sure in proportion. The denser mesh moved 7 of them by 0.03 eV on average (9% of their size, and 0.06 eV at most), and the larger cells moved 10 by 0.04 eV (10%, and 0.14 eV at most).", "host": {"name": "IrAl", "structure": "CsCl type", "space_group": "Pm-3m (221)", "r²SCAN lattice constants, Å": [2.994, 2.994, 2.994], "r²SCAN bulk modulus, GPa": 250, "supercell": "108 sites, at least 12.7 Å from their images", "formation energy, eV per atom": {"r²SCAN": -1.04, "PBEsol": -0.93, "RPBE": -0.92, "optB86b-vdW": -0.93}, "r²SCAN mean Bader charges, e": {"Ir": -2.33, "Al": 2.33}}, "values": {"migration barrier, eV": {"r²SCAN": 3.56, "PBEsol": 3.36, "RPBE": 3.05, "optB86b-vdW": 3.17}, "vacancy's formation energy, eV": {"against pure Al": {"r²SCAN": 1.37, "PBEsol": 1.52, "RPBE": 1.24, "optB86b-vdW": 1.32}}, "binding energy of the lowest pair, eV": {"r²SCAN": 0.0, "PBEsol": 0.02, "RPBE": -0.01, "optB86b-vdW": -0.01}, "activation energy at a fixed concentration of vacancies, eV": {"r²SCAN": 3.57, "PBEsol": 3.34, "RPBE": 3.06, "optB86b-vdW": 3.17}, "r²SCAN binding energy of a pair 5.19 Å apart, eV": 0.0, "the path's highest hop that moves the guest": {"in which": "the guest moves 2.89 Å", "its top over the lowest pair, eV": {"r²SCAN": 3.56, "PBEsol": 3.36, "RPBE": 3.05, "optB86b-vdW": 3.17}}, "directions": "That barrier is for travel in all three dimensions.", "agreement": "r²SCAN, PBEsol, RPBE and optB86b-vdW put the migration barrier from 3.05 to 3.56 eV, a spread of 14% of r²SCAN's value."}, "rates": {"about": "Each is log₁₀ of a rate in s⁻¹, as ν exp(−E/kT) with that functional's energy. ν is 6.1 THz, the frequency in a sine-shaped well of the limiting hop's r²SCAN height, length and mass. That leaves out the entropy and the number of equivalent hops, which can add two or more decades, and an error of 0.1 eV is 0.75 decades at 400 °C.", "one pair's passages over the highest saddle": {"100 °C": {"r²SCAN": -35.4, "PBEsol": -32.6, "RPBE": -28.4, "optB86b-vdW": -30.0}, "400 °C": {"r²SCAN": -13.9, "PBEsol": -12.4, "RPBE": -10.0, "optB86b-vdW": -10.9}, "800 °C": {"r²SCAN": -4.0, "PBEsol": -3.0, "RPBE": -1.5, "optB86b-vdW": -2.1}}}, "the lowest form, in r²SCAN": {"form": "The guest is on a site of Al, 0.04 Å from its centre. Empty site: Al (5.1 Å from the guest).", "guest's nearest atoms' distances, Å": {"Ir": [2.59, 2.62, 2.62, 2.62, 2.64, 2.64, 2.64, 2.66], "Al": [2.95, 2.95, 2.95, 2.99, 2.99, 2.99]}, "guest's Bader charge, e": 1.23, "guest's Bader volume, Å³": 8.8, "guest's moment, μB": 1.77, "relaxation volume, Å³": -5.4, "atoms around the guest (x y z from it, Å)": "Ir -1.50 1.50 1.50; Ir -1.50 1.50 -1.54; Ir 1.54 1.50 1.50; Ir -1.50 -1.54 1.50; Ir 1.54 1.49 -1.54; Ir -1.50 -1.54 -1.54; Ir 1.54 -1.54 1.50; Ir 1.54 -1.54 -1.54; Al 0.01 -0.01 2.95; Al 0.01 2.95 -0.01; Al -2.95 -0.01 -0.01; Al 0.02 -0.02 -2.99; Al 2.99 -0.02 -0.02; Al 0.02 -2.99 -0.02"}, "the highest saddle, in r²SCAN": {"on a hop in which": "the guest moves 2.89 Å", "guest's nearest atoms' distances, Å": {"Ir": [2.3, 2.3, 2.4, 2.4]}, "guest's Bader charge, e": 1.26, "guest's Bader volume, Å³": 10.5, "guest's moment, μB": 1.05, "relaxation volume, Å³": 2.6, "atoms around the guest (x y z from it, Å)": "Ir 0.00 1.78 -1.46; Ir 0.00 -1.78 -1.45; Ir 0.00 1.63 1.76; Ir 0.00 -1.64 1.76; Al -1.44 0.00 -2.74; Al 1.44 0.00 -2.74; Al -1.50 3.00 0.17; Al 1.50 3.00 0.17; Al -1.50 -3.01 0.17; Al 1.50 -3.01 0.17; Al -1.48 0.00 3.10; Al 1.48 0.00 3.10"}, "path": {"about": "Energies here are r²SCAN's with the quicker settings, over form A, which is the lowest with the final ones. These hops can be repeated without end, and each round advances the guest by 1.73 Å along [1 -1 1] on average.", "forms": {"A": {"energy, eV": 0.0, "form": "The guest is on a site of Al, 0.04 Å from its centre. Empty site: Al (5.1 Å from the guest)."}, "B": {"energy, eV": 0.04, "form": "The guest is on a site of Al, 0.02 Å from its centre. Empty site: Al (4.2 Å from the guest)."}, "C": {"energy, eV": 0.21, "form": "The guest is on a site of Al, 0.05 Å from its centre. Empty site: Al (2.9 Å from the guest)."}}, "hops": [{"from": "A", "to": "B", "in which": "an atom of Al moves 2.87 Å", "top, eV": 2.56}, {"from": "B", "to": "C", "in which": "an atom of Al moves 2.87 Å", "top, eV": 2.47}, {"from": "C", "to": "C", "in which": "the guest moves 2.89 Å", "top, eV": 3.51}, {"from": "C", "to": "B", "in which": "an atom of Al moves 2.87 Å", "top, eV": 2.47}, {"from": "B", "to": "A", "in which": "an atom of Al moves 2.87 Å", "top, eV": 2.56}]}, "notes_on_the_results": {"doubts": ["In r²SCAN this ideal crystal would gain by forming vacancies at any chemical potentials, so a real one probably differs from it, and nothing is given for an equilibrium."]}, "run_times": ["r²SCAN relaxation of the perfect supercell, in our DFT code (108 atoms): 48 s on 16 vCPUs (AMD EPYC).", "r²SCAN single points at the full cutoff, on the fine mesh with a search for lower electronic states, and on the coarse mesh, in our DFT code, 7 runs (107 to 108 atoms): 35 to 45 s each on one H100.", "single points in PBEsol, RPBE, optB86b-vdW, in our DFT code, 4 runs (107 to 108 atoms): 11 to 92 s each on one H100.", "relaxations of a reference crystal or molecule in each functional, in our DFT code, 8 runs (1 to 2 atoms): 5 to 28 s each on 8 vCPUs (AMD EPYC, AMD EPYC 9755).", "a search for forms and paths with the learned potential PET-OMat-S 1.0, which only proposes structures (107 atoms): 565 s on 8 vCPUs (AMD EPYC).", "a stretch of the search for the lowest path, which is many r²SCAN relaxations and elastic bands, in our DFT code (107 atoms): 290 s on one H100.", "a search for single sites' forms with the learned potential PET-OMat-S 1.0, which only proposes structures, 2 runs (107 to 108 atoms): 44 to 178 s each on 4 vCPUs (AMD EPYC, Intel Xeon).", "r²SCAN relaxations of one site, in our DFT code, 2 runs (107 to 108 atoms): 69 to 213 s each on 8 vCPUs (AMD EPYC, Intel Xeon 6975P-C)."]}